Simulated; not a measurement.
{"formula": "Y2MnIr4P3", "space_group": "P-4m2", "property": "electric field gradients and quadrupole couplings", "method": {"name": "r²SCAN", "program": "dft", "known_error": "These runs use the DFT code's usual PAW data, as the ground state did."}, "notes": ["The gradients are for atoms at rest. Vzz is the tensor's principal value of largest size. A coupling is the size of eQVzz/h, for the isotope's tabulated quadrupole moment Q (Stone, IAEA, INDC(NDS)-0833, 2021). A site's number counts its element's sites in the structure's order.", "Spin–orbit coupling is left out, which can move the gradients at and beside Ir. In our tests it moved some heavy elements' by next to nothing, and Bi's in Bi₂Se₃ by over half.", "The gradients are those of the magnetic state, whose order, uneven filling of the orbitals or slight distortion can give a site a gradient or an asymmetry that the structure's symmetry forbids. Where it makes a site's atoms differ, the largest is given. An NQR line leaves out the hyperfine field of that order, which would split it.", "The remaining notes are on the crystal's structure and ground state.", "r²SCAN can give a metal moments that are too large, or that the real one lacks, and can choose the wrong order."], "caution": "Some of these results are doubtful; see the notes after them.", "values": {"sites": {"Y": {"Vzz_1e21_V_per_m2": -3.74, "asymmetry": 0.27}, "Mn": {"Vzz_1e21_V_per_m2": -1.59, "asymmetry": 0.0, "isotope": "55Mn", "quadrupole_coupling_size_MHz": 12.7, "highest_NQR_line_MHz": 3.81}, "Ir1": {"Vzz_1e21_V_per_m2": -9.14, "asymmetry": 0.0, "Vzz_axis": "along c", "isotope": "191Ir", "quadrupole_coupling_size_MHz": 180, "highest_NQR_line_MHz": 90.2}, "Ir2": {"Vzz_1e21_V_per_m2": -6.54, "asymmetry": 0.0, "Vzz_axis": "along c", "isotope": "191Ir", "quadrupole_coupling_size_MHz": 129, "highest_NQR_line_MHz": 64.6}, "Ir3": {"Vzz_1e21_V_per_m2": 13.1, "asymmetry": 0.71, "Vzz_axis": "at right angles to c", "isotope": "191Ir", "quadrupole_coupling_size_MHz": 258, "highest_NQR_line_MHz": 139}, "P1": {"Vzz_1e21_V_per_m2": 1.23, "asymmetry": 0.0}, "P2": {"Vzz_1e21_V_per_m2": -3.13, "asymmetry": 0.08}}}, "structure": {"cell": {"a": 4.037, "c": 9.913}, "sites": [["Y", "2g", 0, 0.5, 0.2515], ["Mn", "1a", 0, 0, 0], ["Ir", "1c", 0.5, 0.5, 0.5], ["Ir", "1d", 0, 0, 0.5], ["Ir", "2g", 0, 0.5, 0.8668], ["P", "1b", 0.5, 0.5, 0], ["P", "2g", 0, 0.5, 0.6379]], "relaxed_in": "r²SCAN", "starting_structure": "a calculated one from the Alexandria database"}, "ground_state": {"method": "r²SCAN", "program": "dft", "energy_above_hull_meV_per_atom": 46, "magnetic_order": "antiferromagnetic"}, "notes_on_the_results": {"notes": ["By Löwdin's projections in the DFT code, Ir1's d orbitals hold 8.09 electrons, and dxy + dx²−y² − (dxz + dyz)/2 − dz² is −0.19, with z along the axis of Vzz; Ir2's d orbitals hold 8.08 electrons, and dxy + dx²−y² − (dxz + dyz)/2 − dz² is −0.16, with z along the axis of Vzz; Ir3's d orbitals hold 8.10 electrons, and dxy + dx²−y² − (dxz + dyz)/2 − dz² is −0.04, with z along the axis of Vzz. These counts move charge from anions to cations, so they compare only between sites with like neighbours, and to about 0.03 electron. A positive imbalance makes Vzz more positive, but uneven p orbitals, which aren't counted, often outweigh it.", "The gradient at Ir1, Ir2 and Ir3 is less sure than the known error says.", "At Y, Mn, P1 and P2, a coarser mesh of k-points may change the gradient by up to a quarter, or by 0.04 × 10²¹ V/m² where it is small."]}, "run_times": {"this_property": ["r²SCAN single point with electric field gradients (20 atoms, 576 k-points, spin-polarised): 2.3 min on 16 vCPUs (Intel Xeon).", "r²SCAN single point with electric field gradients on a coarser k-mesh as a check (20 atoms, 294 k-points, spin-polarised): 3.8 min on 4 vCPUs (Intel Xeon).", "r²SCAN single point (20 atoms, 288 k-points, spin-polarised): 90 s on 16 vCPUs (AMD EPYC).", "Together these used 76 vCPU-minutes."]}}